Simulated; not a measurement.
{"formula": "CsBrF6", "space_group": "R-3", "property": "Bader charges", "method": {"name": "r²SCAN, with Bader's analysis of the density", "program": "our DFT code", "known_error": "In our tests on over 100 crystals, our DFT code's and VASP's mean charges of an element differed by 0.01 e in the median, and by about 0.3 e at most, in perchlorates, where our DFT code's match a calculation with all the electrons."}, "notes": ["A Bader charge is not an oxidation state: in a salt it's usually smaller, and in an alloy it also counts how the atoms share the space.", "Our own script averages the atoms' charges, and gives any maximum of the density on a bond between two like atoms of a non-metal or metalloid to those atoms.", "The remaining notes are on the crystal's structure and ground state.", "The gap of a halide in r²SCAN is typically 25 to 35% too narrow, by our tests."], "values": {"mean_charges_e": {"Cs": 0.96, "Br": 2.42, "F": -0.56}, "mean_basin_volumes_Å3": {"Cs": 35.7, "Br": 9.1, "F": 16.5}}, "structure": {"cell": {"a": 7.886, "c": 8.006}, "sites": [["Cs", "3a", 0, 0, 0], ["Br", "3b", 0, 0, 0.5], ["F", "18f", 0.0521, 0.2139, 0.6377]], "relaxed_in": "r²SCAN", "starting_structure": "a measured one from the Crystallography Open Database"}, "ground_state": {"method": "r²SCAN", "program": "our DFT code", "energy_above_hull_meV_per_atom": 0, "magnetic_order": "none"}, "run_times": {"this_property": ["Our DFT code, r²SCAN single point with Bader charges (8 atoms, 275 k-points): 9 s on 4 vCPUs (AMD EPYC)."]}}